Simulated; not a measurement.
{"formula": "K3Fe(CN)6", "space_group": "P2_1/c", "property": "a calculation that gave no result", "of": {"calculation": "magnetocrystalline anisotropy", "settings": {"functional": "r2SCAN", "self-consistent": false}}, "method": {"name": "magnetocrystalline anisotropy, for the crystal as relaxed in r²SCAN", "program": "dft"}, "notes": ["The remaining notes are on the crystal's structure and ground state.", "r²SCAN can choose the wrong magnetic order, or give one to a crystal that really has none."], "caution": "The crystal's structure or ground state is in some doubt; see the notes after the results.", "structure": {"cell": {"a": 8.266, "b": 13.526, "c": 13.213, "beta": 128.1}, "sites": [["K", "4e", 0.1098, 0.2421, 0.4829], ["K", "4e", 0.1351, 0.0007, 0.7608], ["K", "4e", 0.336, 0.5007, 0.7121], ["Fe", "4e", 0.3922, 0.7459, 0.016], ["C", "4e", 0.1761, 0.6621, 0.4619], ["C", "4e", 0.2236, 0.6863, 0.8489], ["C", "4e", 0.287, 0.6533, 0.0721], ["C", "4e", 0.3892, 0.1541, 0.4241], ["C", "4e", 0.4413, 0.1924, 0.8186], ["C", "4e", 0.4983, 0.1585, 0.0342], ["N", "4e", 0.0475, 0.6062, 0.4344], ["N", "4e", 0.1234, 0.6494, 0.7477], ["N", "4e", 0.2237, 0.6005, 0.1099], ["N", "4e", 0.2534, 0.0998, 0.3863], ["N", "4e", 0.3456, 0.1502, 0.721], ["N", "4e", 0.4277, 0.1003, 0.062]], "relaxed_in": "r²SCAN", "starting_structure": "a measured one from the Crystallography Open Database"}, "ground_state": {"method": "r²SCAN", "program": "dft", "energy_above_hull_meV_per_atom": 118, "magnetic_order": "antiferromagnetic", "kind_of_order_is_decided_in_this_method": false}, "notes_on_the_results": {"notes": ["The anisotropy is not settled, since the spins' response to spin–orbit coupling comes out unstable. An unstable response may be the method's fault, or the calculated collinear order may be no minimum.", "The remaining notes are on the crystal's structure and ground state.", "The crystal's relaxation began in space group Pbcn with 64 atoms in the primitive cell, and didn't keep that symmetry.", "The magnetic order is undecided, since the lowest states are too close to rank with confidence.", "The gap depends on the order: in r²SCAN and on the same k-points, another state, with a net moment of 1.0 μB per formula unit, has a gap that is 0.08 eV narrower.", "Without a U, the gap in r²SCAN of a compound with moments on an open d shell can be several times too narrow."]}, "run_times": {"this_calculation": ["r²SCAN single point with force-theorem magnetic anisotropy, stopped by an error, 2 runs (128 atoms, 6 k-points, spin-polarised): 61 to 69 min each on 16 vCPUs (Intel Xeon).", "r²SCAN single point with force-theorem magnetic anisotropy, stopped by an error (128 atoms, 6 k-points, spin-polarised): 37 min on 32 vCPUs (Intel Xeon).", "Together these used 54 vCPU-hours."]}}